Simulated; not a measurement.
{"formula": "Ba3W2O9", "space_group": "R-3c", "property": "Seebeck coefficient against doping and temperature", "of": {"carriers": "electrons"}, "method": {"name": "Boltzmann equation at a constant relaxation time, on r²SCAN's bands with spin–orbit coupling", "program": "The DFT code and BoltzTraP2 26.3.1"}, "notes": ["BoltzTraP2 interpolated the bands from 39 k-points that symmetry leaves distinct, and misses further points near the edges by about 2 meV.", "Each mass is that of one parabolic band with as many electrons and the same conductivity or Seebeck coefficient.", "The values without an axis are for grains of all orientations side by side.", "While one sign of carrier conducts, the coefficient depends on how the relaxation time changes with energy, and not on its length. The second set of values has scattering in proportion to the density of states, which in doped crystals missed measurements by more, nearly always falling short, and sometimes had the wrong sign.", "Doping only moves the Fermi level in the static crystal's bands, which is crude at 10²¹ per cm³. Phonon drag and polarons are left out, and whether the crystal can be so doped or so heated isn't calculated.", "The remaining notes are on the crystal's structure and ground state.", "In a wide-gap oxide of Ti, V, Nb, Ta, Mo or W, the gap in r²SCAN is typically 0 to 15% below the measured edge of absorption, by our tests."], "caution": "Some of these results are doubtful; see the notes after them.", "structure": {"cell": {"a": 10.158, "c": 13.996}, "sites": [["Ba", "18e", 0.3291, 0, 0.25], ["W", "12c", 0, 0, 0.145], ["O", "18e", 0.8549, 0, 0.25], ["O", "36f", -0.0014, 0.1604, 0.0897]], "relaxed_in": "r²SCAN", "starting_structure": "a measured one from the Crystallography Open Database"}, "values": {"net_doping_per_cm3": [1e+18, 1e+19, 1e+20, 1e+21], "seebeck_coefficient_microvolt_per_K": {"300 K": [-731, -532, -334, -132], "600 K": [-774, -576, -377, -176], "900 K": [-802, -604, -405, -205]}, "seebeck_coefficient_with_scattering_by_density_of_states_microvolt_per_K": {"300 K": [-712, -514, -315, -118], "600 K": [-766, -568, -369, -170], "900 K": [-798, -600, -401, -202]}, "seebeck_coefficient_by_axis_microvolt_per_K": {"a": {"300 K": [-749, -551, -352, -154], "600 K": [-791, -592, -394, -192], "900 K": [-814, -616, -417, -216]}, "c": {"300 K": [-719, -521, -322, -117], "600 K": [-761, -563, -364, -162], "900 K": [-792, -593, -394, -194]}}, "conductivity_over_relaxation_time_1e18_per_ohm_m_s": {"300 K": [0.0053, 0.053, 0.52, 4.4], "600 K": [0.0031, 0.031, 0.3, 2.7], "900 K": [0.0021, 0.021, 0.21, 1.9]}, "conductivity_over_relaxation_time_by_axis_1e18_per_ohm_m_s": {"a": {"300 K": [0.0031, 0.031, 0.31, 2.8], "600 K": [0.0021, 0.021, 0.21, 1.9], "900 K": [0.0015, 0.015, 0.15, 1.4]}, "c": {"300 K": [0.0097, 0.097, 0.95, 7.7], "600 K": [0.0051, 0.051, 0.5, 4.3], "900 K": [0.0033, 0.033, 0.32, 2.9]}}, "fermi_level_above_the_conduction_band_bottom_eV": {"300 K": [-0.18, -0.12, -0.06, 0.01], "600 K": [-0.4, -0.28, -0.16, -0.03], "900 K": [-0.63, -0.46, -0.28, -0.09]}, "conductivity_mass_in_electron_masses": {"300 K": [5.3, 5.3, 5.4, 6.4], "600 K": [9.1, 9.1, 9.3, 10], "900 K": [13, 13, 14, 15]}, "seebeck_mass_in_electron_masses": {"300 K": [6.3, 6.3, 6.2, 5.1], "600 K": [4.4, 4.4, 4.4, 3.9], "900 K": [3.6, 3.6, 3.6, 3.3]}, "highest_power_factor_over_relaxation_time_1e10_W_per_m_K2_s": {"300 K": 9.1, "600 K": 8.5, "900 K": 7.9}, "doping_at_that_power_factor_per_cm3": {"300 K": 5e+20, "600 K": 8e+20, "900 K": 1e+21}, "seebeck_coefficient_at_that_power_factor_microvolt_per_K": {"300 K": -193, "600 K": -200, "900 K": -205}, "gap_of_these_bands_eV": 3.88}, "ground_state": {"method": "r²SCAN", "program": "dft", "energy_above_hull_meV_per_atom": 0, "magnetic_order": "none"}, "notes_on_the_results": {"notes": ["The electrons are so heavy that they may hop rather than move in bands, which the calculation assumes.", "The bands have a gap of 3.88 eV, against a gap of 3.93 eV without spin–orbit coupling.", "Within 0.3 eV of their bottom, the conduction bands have minima at a point near k = (0.25, 0.25, 0) (one valley), at the zone-boundary point k = (0, 0.5, 1) (one valley, 0.07 eV higher), at Γ (one valley, 0.12 eV higher), at the zone-boundary point k = (0, 0, 1.5) (one valley, shared by 2 bands, 0.18 eV higher) and further off at other points. Here k is in the reciprocal axes of the conventional cell. Valleys with a barrier of under 15 meV between them count as one.", "The highest power factor is sought among the dopings of 10¹⁷ to 10²¹ per cm³ that give the coefficient the carriers' own sign, and leave the Fermi level within 0.5 eV of the gap. At 900 K it is still rising at one of those limits."], "on_the_method": {"known_error": "In our only tests with gaps over 1 eV in r²SCAN, on three oxides and TiCoSb, whose gaps reach 2.2 eV, it fell short of all 14 measured coefficients, typically by a third."}}, "run_times": {"this_property": ["r²SCAN+SOC single point with band energies, 2 runs (28 atoms, 3×3×3 k-mesh): 20 s (bands at 16 k-points) and 62 s (bands at 55 k-points) on 16 vCPUs (AMD EPYC).", "BoltzTraP2, band interpolation and Boltzmann transport (28 atoms, 28 bands, 39 irreducible k-points): 7 s on 4 vCPUs (AMD EPYC).", "BoltzTraP2, band interpolation and search for valleys (28 atoms, 28 bands, 39 irreducible k-points): 2 s on 4 vCPUs (AMD EPYC).", "Together these used 22 vCPU-minutes."]}}